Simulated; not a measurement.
{"formula": "Sc6NiSe2", "space_group": "P-62m", "property": "magnetic moments under pressure", "method": {"name": "r²SCAN, from cells of slightly less and more volume with the shape and atoms relaxed, at 0 K", "program": "dft", "known_error": "In our tests of r²SCAN on three strongly magnetic metals, the net moment's fall with pressure was within 12% of the measured one in two of them, but three times too small in YFe₂, and in 29 crystals whose d ln m/d ln V was 1 or more, another meta-GGA found no magnetic order in half, and typically differed by a factor of two in the rest."}, "caution": "The crystal's structure or ground state is in some doubt; see the notes after the results.", "values": {"log_moment_slope_with_log_volume": 0.96, "hydrostatic_bulk_modulus_GPa": 81.7}, "structure": {"cell": {"a": 7.467, "c": 3.651}, "sites": [["Sc", "3f", 0.4005, 0, 0], ["Sc", "3g", 0.7542, 0, 0.5], ["Ni", "1a", 0, 0, 0], ["Se", "2d", "1/3", "2/3", 0.5]], "relaxed_in": "r²SCAN", "starting_structure": "a calculated one from the Alexandria database"}, "ground_state": {"method": "r²SCAN", "program": "dft", "energy_above_hull_meV_per_atom": 75, "magnetic_order": "ferromagnetic", "kind_of_order_is_decided_in_this_method": false}, "notes_on_the_results": {"notes": ["With 2% less and more volume (steps of 0.02 in ln V), and the shape and atoms relaxed, in the same magnetic order, the pressure changes by +1.70 and −1.56 GPa, which is a bulk modulus of 81.7 GPa. Each 1% of volume changes a by 0.31% and c by 0.37%.", "The integral of the spin density's size, which is 0.16 μB per atom, changes by −1.49% when squeezed and by +2.33% when stretched, so d ln m/d ln V is 0.96. The net moment changes by −0.016 and +0.027 μB per formula unit.", "The remaining notes are on the crystal's structure and ground state.", "The magnetic order is undecided, since the lowest states are too close to rank with confidence. DFT often gives a metal weak moments that the real one lacks, so this one's may not be real."]}, "run_times": {"this_property": ["r²SCAN relaxation in a fixed cell, 5 runs (9 atoms, 686 k-points, spin-polarised): from 38 s (2 steps) to 1.7 min (4 steps) on 16 vCPUs (Intel Xeon), summing to 5.0 min."]}}